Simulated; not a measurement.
{"series": "Capture at the (-2/-3) level of Li on a cation's site, in several hosts", "what_changes": "the host", "about": "These values are gathered from the members' own records, and the series may have further members that aren't given here. A pair of members is compared in the methods that have both. The methods disagree on it if two put it in opposite orders, each by more than any stated margin, and it's otherwise too close to tell if one is within that margin. Signs are counted likewise. A percentage is null where the mean size is within the margin. Agreement between methods doesn't show that they're right.", "quantities": [{"quantity": "the level above the valence band, in eV", "methods_and_checks": ["DFT, in supercells of 120 to 224 sites, with the screened hybrid HSE06, r²SCAN with 1/ε∞ of exact exchange (DD-r²SCAN), the middle-range hybrid HISS and plain r²SCAN. Each has its own band edges and its own curves, along the line between the two charges' minima. A small v is a vacancy. HSE06's levels passed their lab check, missing 55 measured ones, mostly in Si, Ge and GaN, by 0.13 eV on average (10% of the gap), while HISS's and r²SCAN's failed it. HSE06's differences within a host missed by 0.14 eV, nearly their own mean size, its only three in oxides were about 0.4 eV too shallow, and no gate oxide or silicon nitride was checked."], "members": [{"member": "Li_Zr in monoclinic ZrO₂", "note": "-2 is never the stable charge.", "HSE06": 1.32, "DD-r²SCAN": 1.76, "HISS": 1.93, "r²SCAN": 0.61}, {"member": "Li_Hf in monoclinic HfO₂", "note": "-2 is never the stable charge.", "HSE06": 1.4, "DD-r²SCAN": 1.92, "HISS": 2.02, "r²SCAN": 0.68}], "agreement": {"margin": 0.03, "all methods": {"on_each_member's_sign": {"agree": 2, "disagree": 0}, "on_each_pair's_order": {"agree": 1, "disagree": 0}}, "DD-r²SCAN against HSE06": {"on_each_member's_sign": {"agree": 2, "disagree": 0}, "on_each_pair's_order": {"agree": 1, "disagree": 0}, "mean_difference": 0.48, "mean_absolute_difference_as_percent_of_the_mean_size": 35.3, "mean_absolute_difference_in_changes_between_members_as_percent_of_their_mean_size": 100.0}, "HISS against HSE06": {"on_each_member's_sign": {"agree": 2, "disagree": 0}, "on_each_pair's_order": {"agree": 1, "disagree": 0}, "mean_difference": 0.615, "mean_absolute_difference_as_percent_of_the_mean_size": 45.2, "mean_absolute_difference_in_changes_between_members_as_percent_of_their_mean_size": 12.5}, "r²SCAN against HSE06": {"on_each_member's_sign": {"agree": 2, "disagree": 0}, "on_each_pair's_order": {"agree": 1, "disagree": 0}, "mean_difference": -0.715, "mean_absolute_difference_as_percent_of_the_mean_size": 52.6, "mean_absolute_difference_in_changes_between_members_as_percent_of_their_mean_size": 12.5}}}, {"quantity": "the mean of the two charges' relaxation energies, in eV", "methods_and_checks": ["DFT, in supercells of 120 to 224 sites, with the screened hybrid HSE06, r²SCAN with 1/ε∞ of exact exchange (DD-r²SCAN), the middle-range hybrid HISS and plain r²SCAN. Each has its own band edges and its own curves, along the line between the two charges' minima. A small v is a vacancy. These missed their lab check: 20 in HSE06, mostly in GaN, were too large by 0.17 eV on average (53% of their mean), as an offset and not a factor, though changes within a host were good to 28%."], "members": [{"member": "Li_Zr in monoclinic ZrO₂", "note": "-2 is never the stable charge. HSE06's, DD-r²SCAN's and r²SCAN's rest on an extended curve.", "DD-r²SCAN": 1.5, "HISS": 1.64, "r²SCAN": 1.02}, {"member": "Li_Hf in monoclinic HfO₂", "note": "-2 is never the stable charge. HSE06's, DD-r²SCAN's and r²SCAN's rest on an extended curve.", "HSE06": 1.36, "DD-r²SCAN": 1.49, "HISS": 1.6, "r²SCAN": 0.98}]}, {"quantity": "the classical barrier to capturing an electron, in eV, where the level is in the gap and the curves give one under 2.5", "methods_and_checks": ["DFT, in supercells of 120 to 224 sites, with the screened hybrid HSE06, r²SCAN with 1/ε∞ of exact exchange (DD-r²SCAN), the middle-range hybrid HISS and plain r²SCAN. Each has its own band edges and its own curves, along the line between the two charges' minima. A small v is a vacancy. These missed their lab check: half of 16 in HSE06 were 0.12 to 2.3 eV where the measured activation energy is under 0.09, so a high one doesn't show that the real capture is slow."], "members": [{"member": "Li_Zr in monoclinic ZrO₂", "note": "-2 is never the stable charge."}, {"member": "Li_Hf in monoclinic HfO₂", "note": "-2 is never the stable charge."}]}, {"quantity": "the classical barrier to capturing a hole, in eV, where the level is in the gap and the curves give one under 2.5", "methods_and_checks": ["DFT, in supercells of 120 to 224 sites, with the screened hybrid HSE06, r²SCAN with 1/ε∞ of exact exchange (DD-r²SCAN), the middle-range hybrid HISS and plain r²SCAN. Each has its own band edges and its own curves, along the line between the two charges' minima. A small v is a vacancy. These missed their lab check: half of 16 in HSE06 were 0.12 to 2.3 eV where the measured activation energy is under 0.09, so a high one doesn't show that the real capture is slow."], "members": [{"member": "Li_Zr in monoclinic ZrO₂", "note": "-2 is never the stable charge. HSE06's, DD-r²SCAN's, HISS's and r²SCAN's rest on an extended curve.", "HSE06": 0.0, "DD-r²SCAN": 0.02, "HISS": 0.02, "r²SCAN": 0.01}, {"member": "Li_Hf in monoclinic HfO₂", "note": "-2 is never the stable charge. HSE06's, DD-r²SCAN's, HISS's and r²SCAN's rest on an extended curve.", "HSE06": 0.01, "DD-r²SCAN": 0.05, "HISS": 0.05, "r²SCAN": 0.0}], "agreement": {"margin": 0.03, "all methods": {"on_each_member's_sign": {"agree": 0, "disagree": 0, "too_close_to_tell": 2}, "on_each_pair's_order": {"agree": 0, "disagree": 0, "too_close_to_tell": 1}}, "DD-r²SCAN against HSE06": {"on_each_member's_sign": {"agree": 0, "disagree": 0, "too_close_to_tell": 2}, "on_each_pair's_order": {"agree": 0, "disagree": 0, "too_close_to_tell": 1}, "mean_difference": 0.03, "mean_absolute_difference_as_percent_of_the_mean_size": null, "mean_absolute_difference_in_changes_between_members_as_percent_of_their_mean_size": null}, "HISS against HSE06": {"on_each_member's_sign": {"agree": 0, "disagree": 0, "too_close_to_tell": 2}, "on_each_pair's_order": {"agree": 0, "disagree": 0, "too_close_to_tell": 1}, "mean_difference": 0.03, "mean_absolute_difference_as_percent_of_the_mean_size": null, "mean_absolute_difference_in_changes_between_members_as_percent_of_their_mean_size": null}, "r²SCAN against HSE06": {"on_each_member's_sign": {"agree": 0, "disagree": 0, "too_close_to_tell": 2}, "on_each_pair's_order": {"agree": 0, "disagree": 0, "too_close_to_tell": 1}, "mean_difference": 0.0, "mean_absolute_difference_as_percent_of_the_mean_size": null, "mean_absolute_difference_in_changes_between_members_as_percent_of_their_mean_size": null}}}]}